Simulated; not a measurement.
{"formula": "Ni7SnSb2", "space_group": "I4/mmm", "property": "optical response and colour of a metal", "method": {"name": "r²SCAN", "program": "dft", "known_error": "In our tests on 21 metals, its reflectance near 633 nm missed the measured one by 4 percentage points in the median, but by 19 to 28 in copper, TiN and AuAl₂, and in an earlier test by 38 in VN."}, "notes": ["The spectrum is that of independent particles, without local fields or spin–orbit coupling. The free electrons' damping isn't calculated, but taken as 0.1 eV. The transitions between bands are smeared by 0.1 eV, and their lifetimes, which would smooth peaks and dips, are left out.", "A reflectance is a flat surface's at normal incidence, and the colour is that of its mirror reflection in daylight. They and ε are means over polarisations. The film is free-standing and has that mean ε, and the sunlight is AM1.5G. The sphere is far smaller than the wavelength, and a value for a range is a mean over photon energy.", "The lowest plasmon is taken as the first energy at which ε₁ rises through zero with an ε₂ under 2, or under 5 if that zero is sharp. The strongest peak of energy loss can lie far higher. Over 8 eV ε₁ often grazes zero, so the plasmon can be many eV wide, and another zero could have counted. Its energy hasn't been tested against measurement."], "values": {"unscreened_plasma_energy_of_free_electrons_eV": 3.71, "least_unscreened_plasma_energy_over_polarisations_eV": 3.42, "polarisation_of_plasmon_and_onset": "along c", "lowest_plasmon_eV": 16.63, "interband_onset_eV": null, "reflectance_percent": {"450 nm": 47, "550 nm": 58, "633 nm": 66, "650 nm": 67}, "permittivity_at_633_nm": {"ε1": -11, "ε2": 16}, "interband_ε2": {"0.5 eV": 113, "0.75 eV": 85, "1 eV": 48, "1.25 eV": 34, "1.5 eV": 28, "2 eV": 15, "3 eV": 9.4, "5 eV": 7.4}, "plasmonic_quality_−ε1/ε2_at_633_nm": 0.69, "colour_CIELAB": {"L*": 81, "a*": 4, "b*": 11, "C*": 11}, "sunlight_absorbed_by_an_opaque_piece_percent": 36, "daylight_through_a_10_nm_film_percent": 33, "width_of_hyperbolic_range_eV": 0.0, "absorption_of_a_small_sphere_in_water_um2_per_um3": {"400 to 700 nm": 22, "700 to 1350 nm": 4.0}, "mean_interband_ε2_from_800_to_2500_nm": 58}, "structure": {"cell": {"a": 3.685, "c": 21.209}, "sites": [["Ni", "2a", 0, 0, 0], ["Ni", "4d", 0, 0.5, 0.25], ["Ni", "8g", 0, 0.5, 0.086], ["Sn", "2b", 0, 0, 0.5], ["Sb", "4e", 0, 0, 0.1677]], "relaxed_in": "r²SCAN", "starting_structure": "a calculated one from the Alexandria database"}, "ground_state": {"method": "r²SCAN", "program": "dft", "energy_above_hull_meV_per_atom": 82, "magnetic_order": "none"}, "notes_on_the_results": {"notes": ["The free electrons' plasma energy is 3.71 eV (3.4 across c and 4.2 along c). The plasmon is given for light polarised along c, where the crystal conducts best. That polarisation's ε₁ first rises through zero at 0.39 eV, but with an ε₂ of 189 that is too damped to count as a plasmon. The lowest zero that is sharp, or has little loss, is the plasmon at 16.63 eV.", "Up to 8 eV, the mean ε₂ of the transitions between bands has local peaks of 114 at 0.5 eV and 6.4 at 6.8 eV. For light polarised along c, the ε₂ of the transitions between bands is already over 1 at 0.3 eV, the lowest energy that is looked at, so no onset is given. A clear window, in which it stays under 1 just above the plasmon, is looked for only where the plasmon lies under 5 eV.", "At 633 nm, depending on the polarisation, it reflects 64% across c and 70% along c, a contrast of 6 points.", "The absorption of a small sphere of it in water has no strong, clear peak between 0.5 and 5 eV, but rises to 62 μm² per μm³ by 5 eV. The sphere's plasmon needs ε₁ near −3.5 and a small ε₂.", "From 3.25 eV to 4.31 eV, ε₁ is negative for one polarisation and positive for another, and that is the widest of several such stretches. But to count as hyperbolic it has to be larger in size than ε₂ in both, and no such range is 0.05 eV wide. Within that stretch it comes nearest at 3.68 eV, where ε is 2.5 + 8.2i across c and −3.5 + 9.7i along c."]}, "run_times": {"this_property": ["r²SCAN single point with independent-particle optics (10 atoms, 400 k-points, 100-point k-mesh for the optics, 167 bands, k·p interpolation between the k-points): 2.3 min on 4 vCPUs (Intel Xeon)."]}}